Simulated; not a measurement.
{"formula": "In4Sb3As", "space_group": "P-43m", "property": "core-level binding energy in X-ray photoemission", "of": {"line": "As 3d5/2"}, "method": {"name": "HSE06 without the valence electrons' spin–orbit coupling, with a core electron taken out of one atom in a supercell of 32 atoms, and the valence electrons relaxed (ΔSCF)", "program": "The DFT code for the core holes in HSE06, with its own PAW data, and the DFT code for the rest", "known_error": "In our tests without moments, this calculation in HSE06 put 15 measured lines of elements past Ti too low by 0.4 to 2.8 eV, so only differences between one element's crystals should be set against measurements. None of those tests took the electron out of a crystal that is treated as having no gap, as is done here."}, "notes": ["The energies are the calculation's own, with no measured line to set their scale. In the supercell, the DFT code's search for a lower state of the electrons was off. Satellites, vibrations and surfaces are left out."], "caution": "The crystal's structure or ground state is in some doubt; see the notes after the results.", "values": {"binding_energy_from_the_fermi_level_eV": 40.17, "counted_from": "the Fermi level"}, "structure": {"cell": {"a": 6.413}, "sites": [["In", "4e", 0.2413, 0.2413, 0.2413], ["Sb", "3c", 0, 0.5, 0.5], ["As", "1a", 0, 0, 0]], "relaxed_in": "r²SCAN+rVV10", "starting_structure": "an ordered model of a disordered alloy, made by putting other elements into a structure from the Materials Project or the Crystallography Open Database and relaxing it with the learned potential PET-OMat"}, "ground_state": {"method": "r²SCAN+rVV10", "program": "dft", "energy_above_hull_meV_per_atom": 15, "magnetic_order": "none"}, "notes_on_the_results": {"notes": ["The same calculation in plain r²SCAN gives 41.09 eV. Part of that difference is the core's own, and alike in all of the element's crystals.", "In rigid bands the hole's electron would lie 0.96 eV above the Fermi level on average, so it was taken out of the supercell. The charged supercell's potential is aligned by the far atoms, with no other correction for its images. The crystal may not screen that charge fully, which would leave the energy a little too low. We haven't tested the supercell's size in HSE06. In HSE06 its levels on this calculation's k-points leave a gap of 0.2 eV. The Fermi level's place within it is set by the smearing, so an energy that is counted from it is uncertain by up to that much.", "With the hole, the DFT code held the valence electrons' net moment at zero.", "The DFT code warns that the energy may depend on the supercell's size.", "The remaining notes are on the crystal's structure and ground state.", "The ground state's bands, in r²SCAN+rVV10, touch or overlap only slightly, and that functional can close a real gap."]}, "run_times": {"this_property": ["HSE06 single point (8 atoms, 108 k-points): 32 s on 16 vCPUs (AMD EPYC).", "r²SCAN+rVV10 single point (8 atoms, 108 k-points): 8 s on 4 vCPUs (AMD EPYC).", "r²SCAN single point (8 atoms, 108 k-points): 9 s on 4 vCPUs (AMD EPYC).", "HSE06 ΔSCF core-level binding energy from a ground state and a spin-polarised core-hole run (32 atoms, 3×3×3 k-mesh): 3.7 min on 16 vCPUs (AMD EPYC).", "r²SCAN ΔSCF core-level binding energy from a ground state and a spin-polarised core-hole run (32 atoms, 3×3×3 k-mesh): 74 s on 16 vCPUs (Intel Xeon).", "Together these used 88 vCPU-minutes."]}}